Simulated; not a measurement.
{"subject": "Diffusion of Ni along the Σ3 (110) twist boundary of Mo (bcc)", "series": ["Solutes and the host's own atoms diffusing along the Σ3 (110) twist boundary of Mo (bcc), in which the moving element changes", "Diffusion of Ni along grain boundaries of Mo (bcc), in which the boundary changes", "Diffusion of Ni along the Σ3 (110) twist boundary of metals, in which the host changes"], "method": "Plane-wave PAW r²SCAN, at a cutoff of 480 eV, with no spin–orbit coupling, zero-point energy, tunnelling or entropy. The periodic cell has 156 sites and one defect, 9.5 Å from its images. Its size is fixed, as are the atoms at its second boundary, 15.6 Å away on one side and 13.5 Å on the other side. The perfect crystal's cell has 128 sites, and meshes that are about as dense. A learned potential proposed the defect's forms and the hops between them, some of several atoms at once, within about 4.5 Å of the boundary. An optimiser of ours then relaxed on r²SCAN's forces the forms that might be lowest, and the forms and saddles of the lowest routes, aiming at 0.03 eV/Å, on 4 k-points and with a Gaussian smearing of 0.25 eV. It passed by those of the host's hops that the potential, corrected by the case's DFT results, put about 0.3 eV or more under their route's top. For some lesser hop it found only a path that stays under the route's top, and no saddle. Hops in which atoms pass from site to site in a ring round the cell were left out. Each relaxed hop was traced from end to end, in steps that move no atom by more than about 1 Å, so a short one may have no points but its ends and its top. No frequencies were calculated. Each energy is a single point on 23 k-points, with a search for lower electronic states, extrapolated from a smearing of 0.15 eV. There the program solves a few k-points and interpolates to the rest, and the search's trials take a coarser mesh. The other methods are such single points on r²SCAN's deciding structures, on 23 k-points, scaled to their own volume of Mo: PBEsol (360 eV, lengths × 0.9932) and RPBE (360 eV, lengths × 1.008). Lengths, charges and moments are r²SCAN's. A route is a chain of hops that carries Ni on without end, at least partly along the named direction, and its migration barrier is its highest point over that defect's lowest form. A guest and its vacancy or extra atom travel together, within about half the cell's width, so routes on which they part are left out. Each activation energy counts from the lowest state in its own cell, so where the boundary binds the mover it can have a higher one than the crystal and still carry more. An activation energy adds the cost of forming that defect from the lowest state of Ni in the same cell, with the host's atoms taken from or given to the perfect crystal.", "known_errors": "In random cases without a gap, a second search, twice as hard and on another potential, changed the easiest direction's value by 0.03 eV on average (2% of the mean value), and by over 0.1 eV in 4 of 32, and the other direction's by 0.02 eV on average (1% of the mean value), and by over 0.1 eV in 3 of 32. In tests, mostly of metals' grain boundaries, a new search in a cell of about twice the area changed the easiest direction's value by 0.15 eV on average (8% of the mean value), and by over 0.1 eV in 7 of 12, and the other direction's by 0.13 eV on average (6% of the mean value), and by over 0.1 eV in 3 of 11. One ordered boundary or interface at 0 K isn't a real one, which is more disordered and has many routes.", "lab_check": "This sort missed its lab check, of activation energies in metals. Differences between guests in one metal were off by 0.41 eV, or 148% of their measured size. Differences between metals' self-diffusion were off by 0.50 eV, or 54% of their measured size. Most guests' measurements are of the triple product, which includes segregation, and were compared with the route's top over the guest in the perfect crystal. The median of three of our higher-energy boundaries stood for a polycrystal. Each was taken in its easiest direction, though a real polycrystal needs the harder ones too.", "clean_boundary": {"method": "r²SCAN", "crystal": "bcc", "sigma": 3, "disorientation_deg": 60.0, "energy_J_m2": 0.673, "excess_volume_A": 0.07, "work_of_separation_J_m2": 5.39, "roomiest_hole_radius_A": 1.93, "roomiest_hole_radius_in_the_bulk_A": 1.76, "repeat_in_coincidence_cells": 1, "found_by": "A search of 2,604 trials on interatomic potentials, ranked by the learned PET-MAD, varied the grains' slide, the boundary's number of atoms and its repeat, at the crystal's composition. r²SCAN relaxed the lowest candidates, and this is the lowest of those that ended soundly, or the simplest that ties with it."}, "in_the_perfect_crystal": [{"defect": "Ni on a site", "searched": {"PET-MAD": {"starts": 5, "forms": 1}, "r²SCAN": {"forms": 1}}, "forms": [{"form": "A", "Ni": {"neighbours_A": {"Mo": [2.73, 2.73, 2.73, 2.74, 2.74, 2.74, 2.74, 2.74, 3.09, 3.09, 3.1, 3.1, 3.1, 3.1]}, "next_atom_beyond_those_A": 4.44, "Voronoi_volume_A3": 15.5, "from_the_nearest_Mo_site_A": 0.01, "Bader_charge_e": -0.45, "moment_muB": -0.0}, "over_the_lowest_form_eV": {"r²SCAN": 0.0}}], "lowest_form_over_the_lowest_state_of_Ni_here_eV": {"r²SCAN": 0.0, "PBEsol": 0.0, "RPBE": 0.0}}, {"defect": "Ni in place of Mo, with one Mo vacancy", "searched": {"PET-MAD": {"starts": 25, "forms": 6, "paths": 13}, "r²SCAN": {"forms": 5, "paths": 2}}, "forms": [{"form": "A", "Ni": {"neighbours_A": {"Mo": [2.71, 2.71, 2.72, 2.72, 2.73, 2.73, 2.73, 3.08, 3.08, 3.08, 3.1, 3.1, 3.1]}, "next_atom_beyond_those_A": 4.43, "Voronoi_volume_A3": 16.8, "from_the_nearest_Mo_site_A": 0.01, "Bader_charge_e": -0.47, "moment_muB": -0.0}, "emptiest_Mo_site_before_it_was_emptied": {"neighbours_A": {"Mo": [2.73, 2.73, 2.73, 2.73, 2.73, 2.73, 2.73, 2.73, 3.15, 3.15, 3.15, 3.15, 3.15, 3.15]}, "next_atom_beyond_those_A": 4.46, "Voronoi_volume_A3": 15.6}, "nearest_atom_to_that_site_now_A": 2.66, "Ni_to_that_A": 2.73, "over_the_lowest_form_eV": {"r²SCAN": 0.0}}, {"form": "B", "Ni": {"neighbours_A": {"Mo": [2.7, 2.71, 2.71, 2.71, 2.74, 2.74, 2.74, 2.74, 3.08, 3.09, 3.09, 3.09, 3.12]}, "next_atom_beyond_those_A": 4.41, "Voronoi_volume_A3": 15.7, "from_the_nearest_Mo_site_A": 0.01, "Bader_charge_e": -0.54, "moment_muB": -0.0}, "emptiest_Mo_site_before_it_was_emptied": {"neighbours_A": {"Mo": [2.73, 2.73, 2.73, 2.73, 2.73, 2.73, 2.73, 2.73, 3.15, 3.15, 3.15, 3.15, 3.15, 3.15]}, "next_atom_beyond_those_A": 4.46, "Voronoi_volume_A3": 15.6}, "nearest_atom_to_that_site_now_A": 2.7, "Ni_to_that_A": 3.14, "over_the_lowest_form_eV": {"r²SCAN": 0.31}}], "lowest_form_over_the_lowest_state_of_Ni_here_eV": {"r²SCAN": 2.83, "PBEsol": 2.77, "RPBE": 2.55}, "main_hops": [{"hop": 1, "between_forms": ["A", "A"], "atoms_that_move_A": [["Ni", 2.74]], "Ni_at_the_top": {"neighbours_A": {"Mo": [2.62, 2.62, 2.62, 2.62, 2.62, 2.62]}, "next_atom_beyond_those_A": 3.37, "Voronoi_volume_A3": 18.7, "Bader_charge_e": -0.35, "moment_muB": 0.17}, "top_over_its_two_ends_eV": {"r²SCAN": [0.74, 0.74]}, "top_over_the_lowest_form_eV": {"r²SCAN": 0.74}}, {"hop": 2, "between_forms": ["A", "B"], "atoms_that_move_A": [["Mo", 2.63]], "Mo_at_the_top": {"neighbours_A": {"Mo": [2.58, 2.59, 2.73, 2.73, 2.75], "Ni": [2.61]}, "next_atom_beyond_those_A": 3.11, "Voronoi_volume_A3": 19.0, "Bader_charge_e": 0.18, "moment_muB": 0.0}, "top_over_its_two_ends_eV": {"r²SCAN": [1.22, 0.91]}, "top_over_the_lowest_form_eV": {"r²SCAN": 1.22}}], "lowest_route_in_any_direction": {"hops_in_a_repeat": 5, "repeat_A": 2.74, "highest_hop": 2, "migration_barrier_eV": {"r²SCAN": 1.22, "PBEsol": 1.09, "RPBE": 1.08}}}, {"defect": "Ni as an interstitial, or on a site beside an interstitial Mo atom", "searched": {"PET-MAD": {"starts": 62, "forms": 6, "paths": 277}, "r²SCAN": {"forms": 1, "paths": 1, "further_tops_looked_at": 6}}, "forms": [{"form": "A", "Ni": {"neighbours_A": {"Mo": [2.18, 2.18, 2.18, 2.18]}, "next_atom_beyond_those_A": 2.81, "Voronoi_volume_A3": 12.2, "from_the_nearest_Mo_site_A": 1.75, "Bader_charge_e": -0.78, "moment_muB": 0.0}, "over_the_lowest_form_eV": {"r²SCAN": 0.0}}], "lowest_form_over_the_lowest_state_of_Ni_here_eV": {"r²SCAN": 4.49, "PBEsol": 4.59, "RPBE": 4.41}, "main_hops": [{"hop": 1, "between_forms": ["A", "A"], "atoms_that_move_A": [["Ni", 2.21]], "Ni_at_the_top": {"neighbours_A": {"Mo": [2.11, 2.17, 2.19, 2.45, 2.48]}, "next_atom_beyond_those_A": 3.02, "Voronoi_volume_A3": 12.6, "Bader_charge_e": -0.74, "moment_muB": 0.0}, "top_over_its_two_ends_eV": {"r²SCAN": [0.07, 0.07]}, "top_over_the_lowest_form_eV": {"r²SCAN": 0.07}}], "lowest_route_in_any_direction": {"hops_in_a_repeat": 2, "repeat_A": 3.15, "highest_hop": 1, "migration_barrier_eV": {"r²SCAN": 0.07, "PBEsol": 0.06, "RPBE": 0.05}}}], "at_the_boundary": [{"defect": "Ni on a site", "searched": {"PET-MAD": {"starts": 28, "forms": 12}, "r²SCAN": {"forms": 5}}, "forms": [{"form": "A", "Ni": {"height_A": 1.28, "neighbours_A": {"Mo": [2.65, 2.65, 2.66, 2.68, 2.71, 2.72, 2.81, 2.83, 2.97, 3.07, 3.07, 3.14, 3.15]}, "next_atom_beyond_those_A": 3.85, "Voronoi_volume_A3": 15.4, "from_the_nearest_Mo_site_A": 0.1, "Bader_charge_e": -0.51, "moment_muB": -0.0}, "over_the_lowest_form_eV": {"r²SCAN": 0.0}}, {"form": "B", "Ni": {"height_A": 1.3, "neighbours_A": {"Mo": [2.63, 2.65, 2.66, 2.69, 2.71, 2.72, 2.79, 2.81, 2.96, 3.04, 3.06, 3.18, 3.23]}, "next_atom_beyond_those_A": 3.92, "Voronoi_volume_A3": 15.3, "from_the_nearest_Mo_site_A": 0.12, "Bader_charge_e": -0.52, "moment_muB": -0.0}, "over_the_lowest_form_eV": {"r²SCAN": 0.02}}], "lowest_form_over_the_lowest_state_of_Ni_here_eV": {"r²SCAN": 0.0, "PBEsol": 0.0, "RPBE": 0.0}}, {"defect": "Ni in place of Mo, with one Mo vacancy", "searched": {"PET-MAD": {"starts": 292, "forms": 293, "paths": 1101}, "r²SCAN": {"forms": 37, "paths": 30, "further_tops_looked_at": 8}}, "forms": [{"form": "A", "Ni": {"height_A": 1.23, "neighbours_A": {"Mo": [2.63, 2.65, 2.68, 2.68, 2.7, 2.82, 2.83, 2.95, 3.03, 3.04, 3.09, 3.15]}, "next_atom_beyond_those_A": 3.82, "Voronoi_volume_A3": 16.8, "from_the_nearest_Mo_site_A": 0.1, "Bader_charge_e": -0.5, "moment_muB": 0.0}, "emptiest_Mo_site_before_it_was_emptied": {"height_A": 1.17, "neighbours_A": {"Mo": [2.7, 2.7, 2.7, 2.71, 2.73, 2.73, 2.74, 2.77, 3.13, 3.14, 3.15, 3.16, 3.22]}, "next_atom_beyond_those_A": 3.8, "Voronoi_volume_A3": 15.8}, "nearest_atom_to_that_site_now_A": 2.54, "Ni_to_that_A": 2.62, "over_the_lowest_form_eV": {"r²SCAN": 0.0}}, {"form": "B", "Ni": {"height_A": 1.27, "neighbours_A": {"Mo": [2.63, 2.64, 2.68, 2.68, 2.71, 2.83, 2.83, 2.95, 3.02, 3.04, 3.09, 3.15]}, "next_atom_beyond_those_A": 3.82, "Voronoi_volume_A3": 16.8, "from_the_nearest_Mo_site_A": 0.11, "Bader_charge_e": -0.5, "moment_muB": -0.0}, "emptiest_Mo_site_before_it_was_emptied": {"height_A": 1.19, "neighbours_A": {"Mo": [2.7, 2.71, 2.71, 2.71, 2.73, 2.73, 2.74, 2.77, 3.13, 3.14, 3.15, 3.16, 3.22]}, "next_atom_beyond_those_A": 3.79, "Voronoi_volume_A3": 15.8}, "nearest_atom_to_that_site_now_A": 2.52, "Ni_to_that_A": 2.63, "over_the_lowest_form_eV": {"r²SCAN": 0.01}}, {"form": "C", "Ni": {"height_A": 1.24, "neighbours_A": {"Mo": [2.63, 2.64, 2.68, 2.68, 2.71, 2.8, 2.82, 2.94, 3.02, 3.09, 3.1, 3.17]}, "next_atom_beyond_those_A": 3.89, "Voronoi_volume_A3": 16.8, "from_the_nearest_Mo_site_A": 0.13, "Bader_charge_e": -0.5, "moment_muB": -0.0}, "emptiest_Mo_site_before_it_was_emptied": {"height_A": 1.18, "neighbours_A": {"Mo": [2.7, 2.7, 2.7, 2.71, 2.73, 2.73, 2.75, 2.8, 3.12, 3.14, 3.14, 3.15, 3.16]}, "next_atom_beyond_those_A": 3.79, "Voronoi_volume_A3": 15.8}, "nearest_atom_to_that_site_now_A": 2.54, "Ni_to_that_A": 2.6, "over_the_lowest_form_eV": {"r²SCAN": 0.03}}, {"form": "D", "Ni": {"height_A": 1.01, "neighbours_A": {"Mo": [2.63, 2.64, 2.68, 2.69, 2.7, 2.83, 2.83, 2.95, 3.03, 3.04, 3.09, 3.15]}, "next_atom_beyond_those_A": 3.82, "Voronoi_volume_A3": 16.8, "from_the_nearest_Mo_site_A": 0.79, "Bader_charge_e": -0.5, "moment_muB": 0.0}, "emptiest_Mo_site_before_it_was_emptied": {"height_A": 1.19, "neighbours_A": {"Mo": [2.7, 2.71, 2.71, 2.71, 2.73, 2.73, 2.74, 2.77, 3.13, 3.14, 3.15, 3.16, 3.22]}, "next_atom_beyond_those_A": 3.79, "Voronoi_volume_A3": 15.8}, "nearest_atom_to_that_site_now_A": 1.65, "Ni_to_that_A": 2.49, "host_atoms_well_off_their_sites": 4, "over_the_lowest_form_eV": {"r²SCAN": 0.05}}, {"form": "E", "Ni": {"height_A": 1.27, "neighbours_A": {"Mo": [2.62, 2.65, 2.67, 2.68, 2.72, 2.8, 2.82, 2.95, 3.02, 3.09, 3.1, 3.17]}, "next_atom_beyond_those_A": 3.89, "Voronoi_volume_A3": 16.8, "from_the_nearest_Mo_site_A": 0.13, "Bader_charge_e": -0.5, "moment_muB": -0.0}, "emptiest_Mo_site_before_it_was_emptied": {"height_A": 1.19, "neighbours_A": {"Mo": [2.7, 2.7, 2.71, 2.71, 2.73, 2.73, 2.75, 2.8, 3.12, 3.14, 3.14, 3.15, 3.16]}, "next_atom_beyond_those_A": 3.8, "Voronoi_volume_A3": 15.8}, "nearest_atom_to_that_site_now_A": 2.52, "Ni_to_that_A": 2.61, "over_the_lowest_form_eV": {"r²SCAN": 0.05}}, {"form": "F", "Ni": {"height_A": 1.02, "neighbours_A": {"Mo": [2.66, 2.66, 2.66, 2.66, 2.71, 2.74, 2.81, 2.81, 2.99, 3.06, 3.07, 3.08, 3.14]}, "next_atom_beyond_those_A": 3.82, "Voronoi_volume_A3": 15.4, "from_the_nearest_Mo_site_A": 0.81, "Bader_charge_e": -0.5, "moment_muB": 0.0}, "emptiest_Mo_site_before_it_was_emptied": {"height_A": 1.19, "neighbours_A": {"Mo": [2.7, 2.71, 2.71, 2.71, 2.73, 2.73, 2.74, 2.77, 3.13, 3.14, 3.15, 3.16, 3.22]}, "next_atom_beyond_those_A": 3.79, "Voronoi_volume_A3": 15.8}, "nearest_atom_to_that_site_now_A": 1.71, "Ni_to_that_A": 3.63, "host_atoms_well_off_their_sites": 4, "over_the_lowest_form_eV": {"r²SCAN": 0.27}}, {"form": "G", "Ni": {"height_A": 1.25, "neighbours_A": {"Mo": [2.61, 2.66, 2.66, 2.67, 2.69, 2.73, 2.78, 2.8, 2.99, 3.0, 3.03, 3.21, 3.26]}, "next_atom_beyond_those_A": 3.97, "Voronoi_volume_A3": 15.2, "from_the_nearest_Mo_site_A": 0.09, "Bader_charge_e": -0.55, "moment_muB": 0.0}, "emptiest_Mo_site_before_it_was_emptied": {"height_A": 1.19, "neighbours_A": {"Mo": [2.7, 2.7, 2.71, 2.71, 2.73, 2.73, 2.75, 2.8, 3.12, 3.14, 3.14, 3.15, 3.16]}, "next_atom_beyond_those_A": 3.8, "Voronoi_volume_A3": 15.8}, "nearest_atom_to_that_site_now_A": 2.5, "Ni_to_that_A": 3.84, "over_the_lowest_form_eV": {"r²SCAN": 0.34}}, {"form": "H", "Ni": {"height_A": 1.21, "neighbours_A": {"Mo": [2.65, 2.66, 2.67, 2.7, 2.75, 2.77, 2.83, 2.97, 3.05, 3.08, 3.09, 3.11]}, "next_atom_beyond_those_A": 3.66, "Voronoi_volume_A3": 17.0, "from_the_nearest_Mo_site_A": 0.14, "Bader_charge_e": -0.48, "moment_muB": -0.0}, "emptiest_Mo_site_before_it_was_emptied": {"height_A": 1.19, "neighbours_A": {"Mo": [2.7, 2.71, 2.71, 2.71, 2.73, 2.73, 2.74, 2.77, 3.13, 3.14, 3.15, 3.16, 3.22]}, "next_atom_beyond_those_A": 3.79, "Voronoi_volume_A3": 15.8}, "nearest_atom_to_that_site_now_A": 2.61, "Ni_to_that_A": 2.75, "over_the_lowest_form_eV": {"r²SCAN": 0.59}}, {"form": "I", "Ni": {"height_A": 1.29, "neighbours_A": {"Mo": [2.63, 2.64, 2.65, 2.72, 2.74, 2.77, 2.81, 2.96, 3.04, 3.06, 3.16, 3.16]}, "next_atom_beyond_those_A": 3.83, "Voronoi_volume_A3": 17.0, "from_the_nearest_Mo_site_A": 0.13, "Bader_charge_e": -0.49, "moment_muB": -0.0}, "emptiest_Mo_site_before_it_was_emptied": {"height_A": 1.18, "neighbours_A": {"Mo": [2.7, 2.7, 2.7, 2.71, 2.73, 2.73, 2.75, 2.8, 3.12, 3.14, 3.14, 3.15, 3.16]}, "next_atom_beyond_those_A": 3.79, "Voronoi_volume_A3": 15.8}, "nearest_atom_to_that_site_now_A": 2.62, "Ni_to_that_A": 2.81, "over_the_lowest_form_eV": {"r²SCAN": 0.64}}, {"form": "J", "Ni": {"height_A": 1.25, "neighbours_A": {"Mo": [2.63, 2.64, 2.65, 2.71, 2.74, 2.78, 2.81, 2.96, 3.05, 3.07, 3.16, 3.16]}, "next_atom_beyond_those_A": 3.83, "Voronoi_volume_A3": 17.1, "from_the_nearest_Mo_site_A": 0.12, "Bader_charge_e": -0.48, "moment_muB": -0.0}, "emptiest_Mo_site_before_it_was_emptied": {"height_A": 1.19, "neighbours_A": {"Mo": [2.7, 2.7, 2.71, 2.71, 2.73, 2.73, 2.75, 2.8, 3.12, 3.14, 3.14, 3.15, 3.16]}, "next_atom_beyond_those_A": 3.8, "Voronoi_volume_A3": 15.8}, "nearest_atom_to_that_site_now_A": 2.65, "Ni_to_that_A": 2.79, "over_the_lowest_form_eV": {"r²SCAN": 0.66}}], "lowest_form_over_the_lowest_state_of_Ni_here_eV": {"r²SCAN": 2.44, "PBEsol": 2.43, "RPBE": 2.21}, "main_hops": [{"hop": 1, "between_forms": ["B", "E"], "atoms_that_move_A": [["Ni", 2.53]], "Ni_at_the_top": {"height_A": 1.14, "neighbours_A": {"Mo": [2.59, 2.61, 2.62, 2.63, 2.63, 2.64]}, "next_atom_beyond_those_A": 3.26, "Voronoi_volume_A3": 18.2, "Bader_charge_e": -0.39, "moment_muB": -0.0}, "top_over_its_two_ends_eV": {"r²SCAN": [0.65, 0.61]}, "top_over_the_lowest_form_eV": {"r²SCAN": 0.66}}, {"hop": 2, "between_forms": ["one that isn't listed", "one that isn't listed"], "atoms_that_move_A": [["Mo", 2.34]], "Mo_at_the_top": {"height_A": 1.2, "neighbours_A": {"Mo": [2.56, 2.65, 2.75, 2.76, 2.77, 2.9, 3.1, 3.13], "Ni": [2.7]}, "next_atom_beyond_those_A": 3.58, "Voronoi_volume_A3": 18.6, "Bader_charge_e": 0.13, "moment_muB": -0.0}, "top_over_the_lowest_form_eV": {"r²SCAN": 1.0}}, {"hop": 3, "between_forms": ["one that isn't listed", "one that isn't listed"], "atoms_that_move_A": [["Mo", 2.31]], "Mo_at_the_top": {"height_A": 1.07, "neighbours_A": {"Mo": [2.56, 2.66, 2.75, 2.76, 2.76, 2.9, 3.1, 3.12], "Ni": [2.71]}, "next_atom_beyond_those_A": 3.58, "Voronoi_volume_A3": 18.6, "Bader_charge_e": 0.13, "moment_muB": -0.0}, "top_over_the_lowest_form_eV": {"r²SCAN": 1.01}}, {"hop": 4, "between_forms": ["F", "D"], "atoms_that_move_A": [["Mo", 2.64]], "Mo_at_the_top": {"height_A": 1.14, "neighbours_A": {"Mo": [2.59, 2.61, 2.69, 2.79, 2.8, 2.85, 2.98, 3.13], "Ni": [2.84]}, "next_atom_beyond_those_A": 3.51, "Voronoi_volume_A3": 18.5, "Bader_charge_e": 0.1, "moment_muB": 0.0}, "top_over_its_two_ends_eV": {"r²SCAN": [0.76, 0.99]}, "top_over_the_lowest_form_eV": {"r²SCAN": 1.03}}, {"hop": 5, "between_forms": ["H", "I"], "atoms_that_move_A": [["Ni", 2.85]], "Ni_at_the_top": {"height_A": 0.03, "neighbours_A": {"Mo": [2.56, 2.57, 2.71, 2.71, 2.72, 2.75]}, "next_atom_beyond_those_A": 3.26, "Voronoi_volume_A3": 19.1, "Bader_charge_e": -0.34, "moment_muB": 0.0}, "top_over_its_two_ends_eV": {"r²SCAN": [0.49, 0.44]}, "top_over_the_lowest_form_eV": {"r²SCAN": 1.08}}, {"hop": 6, "between_forms": ["one that isn't listed", "one that isn't listed"], "atoms_that_move_A": [["Mo", 1.55]], "Mo_at_the_top": {"height_A": 0.96, "neighbours_A": {"Mo": [2.55, 2.61, 2.76, 2.83, 2.83, 2.85, 3.11, 3.18], "Ni": [2.74]}, "next_atom_beyond_those_A": 3.54, "Voronoi_volume_A3": 18.8, "Bader_charge_e": 0.13, "moment_muB": -0.0}, "top_over_the_lowest_form_eV": {"r²SCAN": 1.22}}, {"hop": 7, "between_forms": ["one that isn't listed", "one that isn't listed"], "atoms_that_move_A": [["Mo", 2.37]], "Mo_at_the_top": {"height_A": 0.32, "neighbours_A": {"Mo": [2.61, 2.62, 2.73, 2.74, 2.76], "Ni": [2.81]}, "next_atom_beyond_those_A": 3.13, "Voronoi_volume_A3": 19.2, "Bader_charge_e": 0.19, "moment_muB": -0.0}, "top_over_the_lowest_form_eV": {"r²SCAN": 1.22}}, {"hop": 8, "between_forms": ["one that isn't listed", "one that isn't listed"], "atoms_that_move_A": [["Mo", 2.38]], "Mo_at_the_top": {"height_A": 0.26, "neighbours_A": {"Mo": [2.62, 2.62, 2.73, 2.73, 2.76], "Ni": [2.8]}, "next_atom_beyond_those_A": 3.14, "Voronoi_volume_A3": 19.2, "Bader_charge_e": 0.19, "moment_muB": -0.0}, "top_over_the_lowest_form_eV": {"r²SCAN": 1.23}}, {"hop": 9, "between_forms": ["J", "G"], "atoms_that_move_A": [["Mo", 2.77]], "Mo_at_the_top": {"height_A": 1.0, "neighbours_A": {"Mo": [2.56, 2.61, 2.76, 2.82, 2.82, 2.84, 3.13, 3.19], "Ni": [2.75]}, "next_atom_beyond_those_A": 3.54, "Voronoi_volume_A3": 18.9, "Bader_charge_e": 0.13, "moment_muB": -0.0}, "top_over_its_two_ends_eV": {"r²SCAN": [0.58, 0.9]}, "top_over_the_lowest_form_eV": {"r²SCAN": 1.24}}], "lowest_route_along_[1-12]": {"hops_in_a_repeat": 23, "repeat_A": {"[1-12]": 7.72, "[1-1-1]": 0.0}, "highest_hop": 9, "migration_barrier_eV": {"r²SCAN": 1.24, "PBEsol": 1.18, "RPBE": 1.12}}, "lowest_route_along_[1-1-1]": {"highest_hop": 4, "migration_barrier_eV": {"r²SCAN": 1.03, "PBEsol": 0.97, "RPBE": 0.92}}}, {"defect": "Ni as an interstitial, or on a site beside an interstitial Mo atom", "searched": {"PET-MAD": {"starts": 256, "forms": 87, "paths": 811}, "r²SCAN": {"forms": 8, "paths": 8, "further_tops_looked_at": 16}}, "forms": [{"form": "A", "Ni": {"height_A": 0.26, "neighbours_A": {"Mo": [2.17, 2.21, 2.22, 2.34, 2.46, 2.57]}, "next_atom_beyond_those_A": 2.9, "Voronoi_volume_A3": 11.9, "from_the_nearest_Mo_site_A": 1.68, "Bader_charge_e": -0.89, "moment_muB": 0.0}, "over_the_lowest_form_eV": {"r²SCAN": 0.0}}, {"form": "B", "Ni": {"height_A": 0.27, "neighbours_A": {"Mo": [2.17, 2.21, 2.22, 2.36, 2.44, 2.58]}, "next_atom_beyond_those_A": 2.9, "Voronoi_volume_A3": 11.9, "from_the_nearest_Mo_site_A": 1.67, "Bader_charge_e": -0.89, "moment_muB": 0.0}, "over_the_lowest_form_eV": {"r²SCAN": 0.06}}, {"form": "C", "Ni": {"height_A": 0.5, "neighbours_A": {"Mo": [2.16, 2.18, 2.28, 2.32]}, "next_atom_beyond_those_A": 2.59, "Voronoi_volume_A3": 12.4, "from_the_nearest_Mo_site_A": 1.43, "Bader_charge_e": -0.83, "moment_muB": 0.0}, "host_atoms_well_off_their_sites": 1, "over_the_lowest_form_eV": {"r²SCAN": 0.96}}], "lowest_form_over_the_lowest_state_of_Ni_here_eV": {"r²SCAN": 3.03, "PBEsol": 3.13, "RPBE": 3.02}, "main_hops": [{"hop": 1, "between_forms": ["one that isn't listed", "one that isn't listed"], "atoms_that_move_A": [["Ni", 2.9], ["Mo", 0.88]], "Ni_at_the_top": {"height_A": 0.59, "neighbours_A": {"Mo": [2.15, 2.21, 2.31, 2.36, 2.56]}, "next_atom_beyond_those_A": 2.73, "Voronoi_volume_A3": 12.7, "Bader_charge_e": -0.79, "moment_muB": 0.0}, "top_over_the_lowest_form_eV": {"r²SCAN": 0.95}}, {"hop": 2, "between_forms": ["B", "A"], "atoms_that_move_A": [["Ni", 2.89], ["Mo", 0.9]], "Ni_at_the_top": {"height_A": 0.61, "neighbours_A": {"Mo": [2.14, 2.21, 2.31, 2.36, 2.57]}, "next_atom_beyond_those_A": 2.73, "Voronoi_volume_A3": 12.7, "Bader_charge_e": -0.79, "moment_muB": 0.0}, "top_over_its_two_ends_eV": {"r²SCAN": [0.94, 0.99]}, "top_over_the_lowest_form_eV": {"r²SCAN": 0.99}}, {"hop": 3, "between_forms": ["A", "C"], "atoms_that_move_A": [["Ni", 2.05], ["Mo", 1.07]], "Ni_at_the_top": {"height_A": 0.09, "neighbours_A": {"Mo": [2.14, 2.15, 2.27, 2.32, 2.49]}, "next_atom_beyond_those_A": 2.82, "Voronoi_volume_A3": 12.5, "Bader_charge_e": -0.8, "moment_muB": 0.0}, "top_over_its_two_ends_eV": {"r²SCAN": [1.18, 0.21]}, "top_over_the_lowest_form_eV": {"r²SCAN": 1.18}}], "lowest_route_along_[1-12]": {"hops_in_a_repeat": 4, "repeat_A": {"[1-12]": 7.72, "[1-1-1]": 0.0}, "highest_hop": 2, "migration_barrier_eV": {"r²SCAN": 0.99, "PBEsol": 0.98, "RPBE": 0.91}}, "lowest_route_along_[1-1-1]": {"hops_in_a_repeat": 3, "repeat_A": {"[1-12]": 0.0, "[1-1-1]": 2.73}, "highest_hop": 3, "migration_barrier_eV": {"r²SCAN": 1.18, "PBEsol": 1.2, "RPBE": 1.12}}}], "result": {"in the perfect crystal": {"carried_in_r²SCAN_by": "Ni in place of Mo, with one Mo vacancy", "activation_energy_eV": {"r²SCAN": 4.04, "PBEsol": 3.86, "RPBE": 3.63}}, "along [1-12]": {"carried_in_r²SCAN_by": "Ni in place of Mo, with one Mo vacancy", "activation_energy_eV": {"r²SCAN": 3.68, "PBEsol": 3.61, "RPBE": 3.33}}, "along [1-1-1]": {"carried_in_r²SCAN_by": "Ni in place of Mo, with one Mo vacancy", "activation_energy_eV": {"r²SCAN": 3.48, "PBEsol": 3.4, "RPBE": 3.13}}, "segregation_energy_eV_negative_if_bound": {"r²SCAN": -0.4, "PBEsol": -0.38, "RPBE": -0.36}, "easiest_top_over_the_lowest_state_in_the_perfect_crystal_eV": {"r²SCAN": 3.08, "PBEsol": 3.02, "RPBE": 2.77}, "easiest_direction_less_the_perfect_crystal_eV": {"r²SCAN": -0.57, "PBEsol": -0.47, "RPBE": -0.5}, "agreement": "The methods agree on the sign. In r²SCAN, PBEsol and RPBE the activation energy is lower along the boundary. They span 0.10 eV, or 18% of the largest.", "with_the_segregation_energy_counted": {"about": "That difference plus the segregation energy is the change in the activation energy of the flux of Ni, while it's dilute and in equilibrium with the perfect crystal. A strongly bound one soon fills its sites, and then gains less.", "easiest_direction_less_the_perfect_crystal_eV": {"r²SCAN": -0.97, "PBEsol": -0.84, "RPBE": -0.86}, "agreement": "The methods agree on the sign. In r²SCAN, PBEsol and RPBE that flux has a lower activation energy along the boundary. They span 0.13 eV, or 13% of the largest."}, "log10_rates": {"about": "The common logarithm of (kT/h) exp(−E/kT), per second, with that activation energy as E. The prefactor is assumed, and entropies and correlation are left out, so it may be off by a few powers of ten.", "at_100_C": {"easiest direction": {"r²SCAN": -34.1, "PBEsol": -33.0, "RPBE": -29.4, "spread": 4.7}, "perfect crystal": {"r²SCAN": -41.7, "PBEsol": -39.2, "RPBE": -36.1, "spread": 5.6}}, "at_400_C": {"easiest direction": {"r²SCAN": -12.9, "PBEsol": -12.3, "RPBE": -10.3, "spread": 2.6}, "perfect crystal": {"r²SCAN": -17.1, "PBEsol": -15.8, "RPBE": -14.0, "spread": 3.1}}}}, "structures": {"of": "Ni in place of Mo, with one Mo vacancy, at the boundary, relaxed in r²SCAN", "cell_A": [[7.7178, 5.4573, 0.0], [-7.7178, 5.4573, 0.0], [-1.2939, -1.0299, 29.1011]], "boundary_at_z_A": 14.55, "symbols": "Mo Mo Mo Mo Mo Mo Mo Mo Mo Mo Mo Mo Mo Mo Mo Mo Mo Mo Mo Mo Mo Mo Mo Mo Mo Mo Mo Mo Mo Mo Mo Mo Mo Mo Mo Mo Mo Mo Mo Mo Mo Mo Mo Mo Mo Mo Mo Mo Mo Mo Mo Mo Mo Mo Mo Mo Mo Mo Mo Mo Mo Mo Mo Mo Mo Mo Mo Mo Mo Mo Mo Mo Mo Mo Mo Mo Mo Mo Mo Mo Mo Mo Mo Mo Mo Mo Mo Mo Mo Mo Mo Mo Mo Mo Mo Mo Mo Mo Mo Mo Mo Mo Mo Mo Mo Mo Mo Mo Mo Mo Mo Mo Mo Mo Mo Mo Mo Mo Mo Mo Mo Mo Mo Mo Mo Mo Mo Mo Mo Mo Mo Mo Mo Mo Mo Mo Mo Mo Mo Mo Mo Mo Mo Mo Mo Mo Mo Mo Mo Mo Mo Mo Mo Mo Ni", "lowest_form_A": [[3.86, 1.38, 0.01], [6.44, 2.28, 0.08], [1.28, 0.44, 0.08], [3.84, 1.32, 26.81], [1.29, -0.52, 26.82], [6.42, 0.38, 26.88], [3.86, 4.11, 0.01], [6.44, 5.01, 0.08], [1.28, 3.16, 0.08], [3.84, 4.05, 26.81], [1.29, 2.2, 26.82], [6.42, 3.11, 26.88], [3.86, 6.83, 0.01], [6.44, 7.74, 0.08], [1.28, 5.89, 0.08], [3.84, 6.77, 26.81], [1.29, 4.93, 26.82], [6.42, 5.84, 26.88], [3.86, 9.56, 0.01], [6.44, 10.47, 0.08], [1.28, 8.62, 0.08], [3.84, 9.5, 26.81], [1.29, 7.66, 26.82], [6.42, 8.56, 26.88], [5.15, 0.46, 2.28], [2.58, 2.28, 2.28], [0.0, 1.37, 2.29], [3.86, 1.37, 4.51], [1.29, 0.46, 4.52], [6.43, 2.28, 4.52], [5.15, 0.46, 6.76], [0.0, 1.37, 6.75], [2.58, 2.28, 6.75], [1.3, 0.47, 8.99], [6.44, 2.28, 9.0], [3.86, 1.38, 8.98], [0.0, 1.39, 11.21], [2.58, 2.3, 11.22], [5.16, 0.47, 11.22], [1.28, 0.49, 13.41], [3.88, 1.34, 13.44], [-0.01, 1.29, 15.68], [5.16, -0.53, 15.63], [2.59, 0.35, 15.75], [6.42, 0.37, 17.89], [1.27, -0.53, 17.93], [3.86, 1.27, 17.92], [-0.02, 1.29, 20.14], [2.56, 0.37, 20.15], [5.14, -0.53, 20.14], [1.27, -0.53, 22.38], [3.85, 1.29, 22.38], [6.42, 0.38, 22.38], [2.56, 0.39, 24.6], [-0.01, 1.3, 24.61], [5.14, -0.53, 24.61], [5.15, 3.18, 2.28], [2.58, 5.01, 2.28], [0.0, 4.09, 2.29], [3.86, 4.1, 4.51], [1.29, 3.19, 4.52], [6.44, 5.01, 4.52], [5.15, 3.19, 6.75], [0.0, 4.1, 6.75], [2.58, 5.01, 6.76], [1.3, 3.19, 8.98], [6.44, 5.02, 8.99], [3.86, 4.11, 9.0], [0.03, 4.12, 11.2], [2.58, 5.03, 11.22], [5.16, 3.19, 11.21], [6.45, 2.3, 13.38], [1.25, 3.3, 13.38], [3.87, 4.1, 13.43], [-0.05, 4.0, 15.67], [5.12, 2.22, 15.74], [2.55, 3.08, 15.72], [6.42, 3.09, 17.91], [1.27, 2.2, 17.93], [3.82, 4.02, 17.92], [-0.02, 4.02, 20.13], [2.56, 3.11, 20.14], [5.13, 2.2, 20.14], [1.27, 2.2, 22.38], [3.85, 4.03, 22.38], [6.42, 3.11, 22.38], [2.56, 3.12, 24.6], [-0.01, 4.03, 24.61], [5.14, 2.2, 24.61], [5.15, 5.91, 2.28], [2.58, 7.74, 2.28], [0.0, 6.82, 2.29], [3.86, 6.83, 4.51], [1.29, 5.92, 4.52], [6.43, 7.74, 4.52], [5.14, 5.92, 6.76], [0.01, 6.83, 6.76], [2.58, 7.74, 6.75], [1.3, 5.92, 8.99], [6.44, 7.75, 8.99], [3.87, 6.85, 9.0], [0.0, 6.79, 11.25], [2.56, 7.73, 11.24], [5.15, 5.93, 11.22], [6.44, 5.05, 13.4], [3.84, 6.8, 13.47], [-0.03, 6.74, 15.57], [5.1, 4.92, 15.74], [2.5, 5.81, 15.6], [6.41, 5.83, 17.92], [1.26, 4.93, 17.88], [3.83, 6.74, 17.91], [-0.02, 6.74, 20.13], [2.55, 5.84, 20.14], [5.13, 4.93, 20.14], [1.27, 4.93, 22.38], [3.85, 6.75, 22.38], [6.42, 5.84, 22.38], [2.56, 5.85, 24.6], [-0.01, 6.76, 24.61], [5.14, 4.93, 24.61], [5.15, 8.64, 2.28], [2.58, 10.46, 2.28], [0.0, 9.55, 2.3], [3.86, 9.56, 4.51], [1.29, 8.64, 4.52], [6.43, 10.47, 4.52], [5.15, 8.65, 6.75], [0.0, 9.56, 6.76], [2.58, 10.47, 6.76], [1.29, 8.64, 8.99], [6.43, 10.47, 8.99], [3.86, 9.56, 9.0], [0.01, 9.57, 11.21], [2.58, 10.48, 11.21], [5.16, 8.68, 11.24], [6.46, 7.82, 13.4], [1.25, 8.6, 13.38], [3.87, 9.54, 13.47], [-0.01, 9.48, 15.67], [5.1, 7.63, 15.71], [2.57, 8.55, 15.72], [6.41, 8.56, 17.9], [1.26, 7.64, 17.89], [3.85, 9.46, 17.93], [-0.02, 9.47, 20.14], [2.56, 8.56, 20.14], [5.13, 7.66, 20.15], [1.27, 7.66, 22.38], [3.85, 9.48, 22.38], [6.42, 8.57, 22.38], [2.56, 8.57, 24.6], [-0.01, 9.48, 24.61], [5.14, 7.66, 24.61], [6.51, -0.39, 13.32]], "top_of_the_easiest_route_A": [[3.86, 1.38, 0.01], [6.44, 2.28, 0.08], [1.28, 0.44, 0.08], [3.84, 1.32, 26.81], [1.29, -0.52, 26.82], [6.42, 0.38, 26.88], [3.86, 4.11, 0.01], [6.44, 5.01, 0.08], [1.28, 3.16, 0.08], [3.84, 4.05, 26.81], [1.29, 2.2, 26.82], [6.42, 3.11, 26.88], [3.86, 6.83, 0.01], [6.44, 7.74, 0.08], [1.28, 5.89, 0.08], [3.84, 6.77, 26.81], [1.29, 4.93, 26.82], [6.42, 5.84, 26.88], [3.86, 9.56, 0.01], [6.44, 10.47, 0.08], [1.28, 8.62, 0.08], [3.84, 9.5, 26.81], [1.29, 7.66, 26.82], [6.42, 8.56, 26.88], [5.14, 0.48, 2.28], [2.57, 2.3, 2.28], [-0.0, 1.38, 2.3], [3.85, 1.4, 4.51], [1.28, 0.49, 4.52], [6.42, 2.32, 4.52], [5.13, 0.52, 6.75], [-0.01, 1.42, 6.76], [2.56, 2.34, 6.76], [1.27, 0.54, 8.99], [6.42, 2.35, 8.99], [3.85, 1.44, 8.99], [-0.01, 1.46, 11.23], [2.56, 2.37, 11.23], [5.12, 0.55, 11.23], [6.44, -0.34, 13.44], [1.25, 0.57, 13.44], [3.87, 1.46, 13.49], [-0.06, 1.49, 15.66], [2.58, 2.45, 15.62], [6.37, 0.3, 17.86], [1.24, -0.59, 17.98], [3.87, 1.21, 17.84], [-0.03, 1.24, 20.16], [2.56, 0.32, 20.14], [5.13, -0.59, 20.13], [1.27, -0.56, 22.39], [3.84, 1.26, 22.37], [6.41, 0.34, 22.38], [2.56, 0.37, 24.6], [-0.02, 1.28, 24.61], [5.13, -0.54, 24.61], [5.14, 3.2, 2.28], [2.57, 5.03, 2.28], [-0.0, 4.11, 2.29], [3.85, 4.13, 4.51], [1.28, 3.22, 4.52], [6.42, 5.05, 4.52], [5.14, 3.24, 6.75], [-0.01, 4.15, 6.75], [2.57, 5.07, 6.76], [1.27, 3.26, 8.99], [6.42, 5.08, 8.99], [3.85, 4.17, 8.99], [-0.01, 4.2, 11.23], [2.57, 5.12, 11.23], [5.13, 3.28, 11.23], [6.4, 2.38, 13.46], [1.29, 3.3, 13.43], [3.85, 4.22, 13.44], [0.05, 4.15, 15.66], [5.12, 3.32, 15.64], [2.57, 5.24, 15.65], [6.43, 3.01, 17.98], [1.26, 2.12, 17.94], [3.84, 3.95, 17.92], [-0.04, 3.97, 20.14], [2.55, 3.05, 20.14], [5.12, 2.13, 20.14], [1.27, 2.17, 22.37], [3.84, 3.99, 22.37], [6.41, 3.07, 22.38], [2.56, 3.1, 24.6], [-0.02, 4.01, 24.61], [5.13, 2.18, 24.61], [5.14, 5.93, 2.28], [2.57, 7.76, 2.28], [-0.0, 6.84, 2.29], [3.85, 6.86, 4.51], [1.28, 5.95, 4.52], [6.42, 7.78, 4.52], [5.14, 5.98, 6.75], [-0.01, 6.88, 6.76], [2.56, 7.79, 6.76], [1.27, 5.99, 8.99], [6.42, 7.82, 8.99], [3.85, 6.9, 8.99], [-0.01, 6.92, 11.23], [2.56, 7.83, 11.22], [5.14, 6.02, 11.22], [6.41, 5.13, 13.46], [3.87, 6.97, 13.46], [-0.06, 6.83, 15.69], [5.09, 6.12, 15.64], [1.29, 6.05, 13.46], [6.4, 5.73, 17.96], [1.25, 4.86, 17.95], [3.8, 6.69, 17.93], [-0.03, 6.69, 20.14], [2.54, 5.79, 20.13], [5.12, 4.88, 20.16], [1.26, 4.89, 22.38], [3.84, 6.72, 22.38], [6.41, 5.8, 22.38], [2.56, 5.83, 24.6], [-0.02, 6.74, 24.61], [5.13, 4.91, 24.61], [5.14, 8.66, 2.28], [2.57, 10.48, 2.28], [-0.0, 9.57, 2.29], [3.85, 9.59, 4.51], [1.28, 8.68, 4.52], [6.42, 10.5, 4.52], [5.14, 8.7, 6.75], [-0.01, 9.61, 6.75], [2.56, 10.52, 6.76], [1.28, 8.72, 8.99], [6.42, 10.54, 8.99], [3.85, 9.63, 8.99], [-0.02, 9.65, 11.23], [2.55, 10.56, 11.23], [5.13, 8.75, 11.21], [6.39, 7.88, 13.46], [1.25, 8.74, 13.48], [3.78, 9.67, 13.43], [-0.02, 9.6, 15.67], [2.48, 10.68, 15.67], [5.08, 9.63, 15.69], [6.4, 8.45, 17.93], [1.26, 7.6, 17.85], [3.79, 9.37, 17.93], [-0.02, 9.41, 20.16], [2.54, 8.52, 20.14], [5.12, 7.6, 20.14], [1.27, 7.62, 22.38], [3.84, 9.44, 22.37], [6.41, 8.54, 22.38], [2.56, 8.56, 24.6], [-0.02, 9.46, 24.61], [5.13, 7.64, 24.61], [2.77, -2.95, 15.62]]}, "run_times": ["search for forms and paths on the learned potential PET-MAD, 32 runs (127 to 157 atoms): 1 to 3,895 s each on 8 vCPUs (AMD EPYC, AMD EPYC 9755, Intel Xeon).", "search for forms and paths on the learned potential PET-MAD, 3 runs (129 to 157 atoms): 2 to 11,014 s each on 16 vCPUs (AMD EPYC 9755).", "force constants on the learned potential PET-MAD, from which DFT's optimiser starts, 43 runs (155 to 157 atoms): 46 to 237 s each on 8 vCPUs (AMD EPYC 9755).", "r²SCAN relaxations of forms, paths and saddles in the DFT code, 49 runs (155 to 157 atoms): 25 to 417 s each on one H100.", "r²SCAN single point, with a search for lower electronic states, in the DFT code, 35 runs (127 to 157 atoms): 25 to 80 s each on one H100.", "PBEsol stresses of the perfect crystal, for its lattice, in the DFT code (1 atoms): 5 s on 16 vCPUs (AMD EPYC).", "PBEsol single point, with a search for lower electronic states, in the DFT code, 19 runs (127 to 157 atoms): 24 to 31 s each on one H100.", "RPBE stresses of the perfect crystal, for its lattice, in the DFT code (1 atoms): 4 s on 16 vCPUs (AMD EPYC).", "RPBE single point, with a search for lower electronic states, in the DFT code, 19 runs (127 to 157 atoms): 18 to 35 s each on one H100.", "r²SCAN relaxations of forms, paths and saddles in the DFT code, 12 runs (127 to 129 atoms): 460 to 16,765 s each on 16 vCPUs (AMD EPYC, AMD EPYC 9755, Intel Xeon, Intel Xeon 6975P-C, Intel Xeon Platinum 8488C).", "r²SCAN relaxations of forms, paths and saddles in the DFT code, in which at least one calculation stopped for want of memory: 6,796 s on 16 vCPUs (Intel Xeon 6975P-C).", "r²SCAN relaxations of forms, paths and saddles in the DFT code (129 atoms): 4,226 s on 32 vCPUs (AMD EPYC 9755).", "r²SCAN single point, with a search for lower electronic states, in the DFT code (128 atoms): 445 s on 16 vCPUs (Intel Xeon).", "PBEsol single point, with a search for lower electronic states, in the DFT code (128 atoms): 26 s on one H200.", "RPBE single point, with a search for lower electronic states, in the DFT code (128 atoms): 15 s on one H200."]}